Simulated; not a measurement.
{"film": "amorphous In–Ga oxide (In:Ga = 1:5)", "defect": "an oxygen vacancy", "method": "Plane-wave PAW DFT in VASP 6.6.1, with the potentials In_d, Ga_d_GW, Zn, O and H, at 450 eV, in a periodic amorphous cell of about 72 metal atoms, made self-consistent at the one k-point (¼, ¼, ¼). Each run begins with a rough one in PBEsol, which in a charged cell gives a BRMIX warning, as it starts from neutral atoms. Every run is a single point at a structure that r²SCAN relaxed in our DFT code, in a cell that a learned potential had quenched. A defect's structure is a minimum from a search about one site. It needn't be the lowest there, nor its charge the stable one. The cell has one defect for about 100 O, and a uniform background cancels any charge. Its O are matched to the perfect film's by the least movement, which also names any vacant site, and a distance from the defect is from the nearest of that site and its H. r²SCAN and LAK are meta-GGAs, and HSE06 is a screened hybrid. A quadrupole coupling, as NMR sees it, is C_Q = eQV_zz/h, where V_zz is the largest principal value in size of the electric field gradient at the nucleus, with the atoms at rest and no spin. η is that tensor's asymmetry, from 0 to 1, and near 1 the sign of C_Q means little. Q is 2.85783 for ²H, −25.58 for ¹⁷O, 772 for ¹¹⁵In, 107 for ⁷¹Ga and 122 for ⁶⁷Zn, in mb (Pyykkö, Mol. Phys. 116, 1328, 2018), the last good to 8%. The cores are frozen, so their polarisation is left out. The atoms described are any H, any hydroxyl's O, the nearest metal to any H on metal and, where electrons are trapped, the nearby metal or pair of metals whose spheres gain most s electrons in r²SCAN. Beside an H, those must also match the metals that hold the electrons in our DFT code. If that leaves no O or no metal, the most changed one is added, which is that within 4 Å whose 1s level the defect moves most, up or down. In, Ga and Zn count as bonded to O within 2.65, 2.35 and 2.5 Å, and to H within 2.45, 2.2 and 2.25, and H to O within 1.3.", "film's_making": "The film is modelled by 8 cubic, periodic and stoichiometric cells of 180 atoms, with no surface and no hydrogen of their own. A learned potential cooled each from a melt, at 10 K/ps from 1,900 to 700 K, at no pressure. r²SCAN relaxed the cells to zero pressure, though a cube keeps a shear stress of about 1 GPa, and aged them: it put a vacancy (neutral, and +2) or a proton at each O, or a hydride beside each metal atom, relaxed, undid that and relaxed again, and kept any form that was over 0.04 eV lower with no O–O or metal–metal bond. A wider search can still find lower ones. A sputtered or ALD film isn't made so, and its structure may differ.", "known_errors": "Against PySCF's r²SCAN with all electrons in 11 small molecules, the gradients at In, Ga and Zn were on average 10 to 12% too small with the usual potentials, and 2 to 4% with semicore ones, which free the next s and p shells. With either they were about 4% too small at O, and 3% too large at H. In four cells of amorphous InGaZnO₄, semicore potentials raised In's by 10%, Ga's by 9% and Zn's by 4%. No value here is corrected for that. In five defects' cells with the usual potentials, a cutoff of 600 eV or four k-points moved an element's in r²SCAN by under 1% on average. No larger cell was tried, and no second code has repeated a film.", "lab_check": "Against seven measured couplings of Zn, Ga and O in crystalline oxides and hydroxides, r²SCAN's median miss was 20%, which misses our bar of 15%, LAK's 20% and HSE06's 18%. r²SCAN's were 20 to 26% too small at three Ga, 43% at the one Zn, and up to 17% too large at three O. With semicore potentials, which we tried afterwards, its median miss was 18%. We found none at In or H, or in a film.", "series": "Quadrupole couplings: oxygen vacancies in amorphous In–Ga oxide (In:Ga = 1:5)", "cell": {"name": "cell 8, site 131", "atoms_with_no_defect": "In12 Ga60 O108", "side_Å": 12.98, "film's_density_g/cm³": 5.5}, "charge": "0", "metals_about_the_vacant_site_in_the_perfect_film": "Ga3", "atoms_within_4_Å_of_the_defect_or_described_below,_by_their_numbers_in_this_cell,_xyz_in_Å": "the vacant site: 0.00 0.00 0.00; Ga 48: 0.70 1.27 0.14; Ga 55: 0.03 -0.56 -1.40; O 98: -2.23 -0.45 0.79; O 170: 1.10 1.29 1.98; O 117: 0.84 -2.33 -1.14; O 100: -1.62 -1.35 -1.95; O 96: -0.40 2.86 0.28; O 145: 1.95 2.02 -0.94; O 73: 2.07 -1.98 1.34; O 142: 0.91 -0.30 -3.08; Ga 68: -3.06 -1.16 -0.80; O 85: -1.91 1.97 -2.05; Ga 12: 2.60 -2.52 -0.51; Ga 37: -2.98 0.70 2.04; In 10: -2.22 -2.33 1.85; O 87: -0.60 -3.58 0.91; Ga 50: -0.36 -3.69 -0.93; Ga 42: 0.82 -3.14 2.06; Ga 40: -1.08 3.47 -1.34; O 165: 3.41 -1.17 -1.55", "about_this_form": ["The film doesn't go back once this defect is undone, so its changes include a lasting rearrangement."], "nuclei": [{"nucleus": "¹⁷O of atom 145", "is": "the most changed O within 4 Å", "neighbours_(and_how_many_O_each_metal_has)": "Ga at 1.77 Å (4 O), Ga at 1.82 Å (3 O)", "from_the_defect_Å": 2.96, "in_the_perfect_film": "Ga at 1.81 Å (4 O), Ga at 1.82 Å (4 O)", "moved_from_there_Å": 0.82, "in_the_perfect_film_in_r²SCAN": {"C_Q_MHz": -5.01, "η": 0.93}, "C_Q_MHz": {"r²SCAN": -5.75, "LAK": -5.31, "HSE06": -6.06}, "η": {"r²SCAN": 0.23, "LAK": 0.21, "HSE06": 0.23}}, {"nucleus": "⁷¹Ga of atom 55", "is": "a metal with a share of the trapped electrons", "neighbours": "O at 1.91, 1.92 and 1.96 Å; nearest metal Ga at 2.48 Å", "from_the_defect_Å": 1.51, "in_the_perfect_film": "O at 1.86, 1.87, 1.91 and 1.92 Å; nearest metal Ga at 2.93 Å", "moved_from_there_Å": 0.86, "s_electrons_gained_in_r²SCAN": 0.16, "in_the_perfect_film_in_r²SCAN": {"C_Q_MHz": -11.6, "η": 0.53}, "C_Q_MHz": {"r²SCAN": -28.8, "LAK": -30.2, "HSE06": -30.1}, "η": {"r²SCAN": 0.38, "LAK": 0.37, "HSE06": 0.38}}, {"nucleus": "⁷¹Ga of atom 48", "is": "a metal with a share of the trapped electrons", "neighbours": "O at 1.82, 1.88 and 1.94 Å; nearest metal Ga at 2.48 Å", "from_the_defect_Å": 1.45, "in_the_perfect_film": "O at 1.79, 1.82, 1.85 and 1.87 Å; nearest metal Ga at 2.93 Å", "moved_from_there_Å": 0.44, "s_electrons_gained_in_r²SCAN": 0.05, "in_the_perfect_film_in_r²SCAN": {"C_Q_MHz": -26.8, "η": 0.74}, "C_Q_MHz": {"r²SCAN": 23.5, "LAK": 24.2, "HSE06": 24.4}, "η": {"r²SCAN": 0.23, "LAK": 0.28, "HSE06": 0.23}}], "other_atoms_within_4_Å": {"columns": "the atom (and its neighbours), its distance from the defect in Å, C_Q in MHz in the perfect film in r²SCAN, the same here in r²SCAN, LAK and HSE06, and η here in r²SCAN", "rows": ["O 98 (InGa2) 2.40 -4.78 4.03 3.82 4.16 0.72", "O 170 (InGa2) 2.60 5.32 5.01 4.80 5.13 0.65", "O 117 (Ga3) 2.73 5.33 5.98 5.62 6.17 0.16", "O 100 (Ga3) 2.87 5.70 4.85 4.56 5.05 0.30", "O 96 (Ga3) 2.90 5.05 5.61 5.20 5.84 0.64", "O 73 (Ga3) 3.16 5.28 6.60 6.24 6.79 0.29", "O 142 (Ga3) 3.23 6.41 5.80 5.41 5.97 0.10", "Ga 68 (5 O) 3.37 13.5 16.4 16.6 16.8 0.44", "O 85 (In2Ga, was InGa2) 3.42 5.42 -3.73 -3.58 -3.79 0.92", "Ga 12 (5 O) 3.66 -13.1 19.7 19.8 20.2 0.96", "Ga 37 (4 O) 3.68 33.9 30.8 30.6 31.8 0.40", "In 10 (6 O, was 5 O) 3.71 252 187 185 197 0.85", "O 87 (InGa2) 3.74 -5.40 4.12 3.82 4.34 0.92", "Ga 50 (4 O) 3.82 20.3 23.1 23.1 23.7 0.77", "Ga 42 (4 O) 3.84 17.2 21.0 21.3 21.6 0.29", "Ga 40 (4 O) 3.88 -19.3 -20.2 -20.3 -21.3 0.74", "O 165 (InGa2) 3.92 5.98 5.36 5.00 5.59 0.34"]}, "run_times": ["r²SCAN ground state, with core levels and field gradients, in VASP, 2 runs (179 to 180 atoms): 735 to 759 s each on 16 vCPUs (AMD EPYC, Intel Xeon).", "LAK ground state, with core levels and field gradients, in VASP (179 atoms): 704 s on 16 vCPUs (Intel Xeon).", "HSE06 ground state, with core levels and field gradients, in VASP (179 atoms): 3,219 s on 16 vCPUs (Intel Xeon)."]}